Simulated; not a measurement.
{"formula": "La5Si3N", "space_group": "I4/mcm", "property": "orbital make-up of the electronic states", "method": {"name": "r²SCAN, with Löwdin's projections of the states", "program": "our DFT code", "known_error": "In our tests on 61 crystals, our DFT code and VASP agreed within 0.05 eV on a centre and 1 point on a share nine times in ten, but another choice of orbitals often changes a share by 10 to 60% of itself, and typically moves a centre by 0.1 eV, or by 0.3 for an early metal's d and 0.7 for a metal's p."}, "notes": ["Our DFT code projects the states on free atoms' orbitals, made orthogonal by Löwdin's method, and our own script averages over energy, so counts and shares are approximate.", "A shell's centre is the mean energy of the middle 80% of its filled states, over all its element's atoms, and its marks are the means around their 10% and 90% points. Its count includes its share of the bonds, so a formally empty shell has one too.", "What a shell has below the lowest energy that is counted, as in the 2s bands of N, O and F, is left out, so its count can be short.", "Energies are from the Fermi level, and states are counted down to −12 eV. A shell may have gaps between its marks, so its centre is a mean and needn't be a level. Weight in a distant band can pull a mark far out, and the centre too.", "Densities of states are of both spins, and are converged to about 5%, except beside narrow peaks and in dips. Those at the Fermi level are averaged over about 0.1 eV, so beside a steep edge they take in its tail.", "The rest of the states lies in shells that aren't named, such as most elements' outer s, or in no orbital, as between the atoms. Most metals' empty p shells aren't projected on, so their neighbours' counts and shares take in part of that weight.", "The d shell of La is wide enough to take in part of the neighbours' states, so its weight in the filled states and at the Fermi level can be too high.", "The f shell of La is empty in the free atom, so its count is mixed in from other states, and its weight in the filled states and at the Fermi level depends much on the projection.", "The remaining notes are on the crystal's structure and ground state.", "r²SCAN can give a metal moments that are too large, or that the real one lacks, and can choose the wrong order."], "structure": {"cell": {"a": 8.077, "c": 14.627}, "sites": [["La", "4c", 0, 0, 0], ["La", "16l", 0.163, 0.663, 0.1506], ["Si", "4a", 0, 0, 0.25], ["Si", "8h", 0.389, 0.889, 0], ["N", "4b", 0, 0.5, 0.25]], "relaxed_in": "r²SCAN", "starting_structure": "a calculated one from the Alexandria database"}, "values": {"filled_shells": {"La 5d": {"electrons_per_atom": 1.9, "centre_eV": -2.11, "lower_mark_eV": -5.5, "upper_mark_eV": -0.3}, "La 4f": {"electrons_per_atom": 0.2, "centre_eV": -1.85, "lower_mark_eV": -4.0, "upper_mark_eV": -0.4}, "Si 3p": {"electrons_per_atom": 3.0, "centre_eV": -1.84, "lower_mark_eV": -3.3, "upper_mark_eV": -0.9}, "N 2p": {"electrons_per_atom": 3.8, "centre_eV": -3.18, "lower_mark_eV": -3.6, "upper_mark_eV": -2.2}}, "states_at_the_fermi_level_per_eV_per_atom": 0.62, "mean_states_per_eV_per_atom_in_ranges_from_the_fermi_level": {"−1.5 to 0 eV": 0.56, "−0.3 to 0 eV": 0.46, "0 to 0.3 eV": 0.66, "0 to 1.5 eV": 0.9}, "shares_at_the_fermi_level_percent": {"La 5d": 80, "Si 3p": 6, "La 4f": 6, "N 2p": 1, "the rest": 6}, "states_at_the_fermi_level_per_eV_per_atom_of_its_element": {"La 5d": 0.89, "La 4f": 0.068, "Si 3p": 0.12, "N 2p": 0.069}}, "ground_state": {"method": "r²SCAN", "program": "our DFT code", "energy_above_hull_meV_per_atom": 20, "magnetic_order": "ferromagnetic"}, "notes_on_the_results": {"notes": ["Within 1.5 eV of the Fermi level the density of states, per eV and atom and averaged over about 0.1 eV, is highest (1.16) at the upper end of that range. Within 1.5 eV of the Fermi level it is lowest (0.17) at −0.60 eV."]}, "run_times": {"this_property": ["Our DFT code, r²SCAN single point with density of states, 2 runs (18 atoms, 5×5×5 k-mesh, 10×10×10 k-mesh for the density of states, spin-polarised): 1.7 to 1.8 min each on 16 vCPUs (AMD EPYC)."]}}